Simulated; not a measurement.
{"formula": "Sc2InAl", "space_group": "Cmmm", "property": "optical response and colour of a metal", "method": {"name": "r²SCAN", "program": "dft", "known_error": "In our tests on 21 metals, its reflectance near 633 nm missed the measured one by 4 percentage points in the median, but by 19 to 28 in copper, TiN and AuAl₂, and in an earlier test by 38 in VN."}, "notes": ["The spectrum is that of independent particles, without local fields or spin–orbit coupling. The free electrons' damping isn't calculated, but taken as 0.1 eV. The transitions between bands are smeared by 0.1 eV, and their lifetimes, which would smooth peaks and dips, are left out.", "A reflectance is a flat surface's at normal incidence, and the colour is that of its mirror reflection in daylight. They and ε are means over polarisations. The film is free-standing and has that mean ε, and the sunlight is AM1.5G. The sphere is far smaller than the wavelength, and a value for a range is a mean over photon energy.", "These are the figures of the magnetic order that is given, and can change much with that order. The plasma energy and colour can be far off if the moments are false.", "The lowest plasmon is taken as the first energy at which ε₁ rises through zero with an ε₂ under 2, or under 5 if that zero is sharp. The strongest peak of energy loss can lie far higher. Over 8 eV ε₁ often grazes zero, so the plasmon can be many eV wide, and another zero could have counted. Its energy hasn't been tested against measurement.", "The remaining notes are on the crystal's structure and ground state.", "r²SCAN can give a metal moments that are too large, or that the real one lacks, and can choose the wrong order."], "caution": "The crystal's structure or ground state is in some doubt; see the notes after the results.", "values": {"unscreened_plasma_energy_of_free_electrons_eV": 3.83, "least_unscreened_plasma_energy_over_polarisations_eV": 3.75, "polarisation_of_plasmon_and_onset": "none, as they are those of the mean ε", "lowest_plasmon_eV": 13.57, "interband_onset_eV": null, "reflectance_percent": {"450 nm": 48, "550 nm": 48, "633 nm": 49, "650 nm": 50}, "permittivity_at_633_nm": {"ε1": 1.9, "ε2": 17}, "interband_ε2": {"0.5 eV": 39, "0.75 eV": 29, "1 eV": 27, "1.25 eV": 16, "1.5 eV": 17, "2 eV": 17, "3 eV": 15, "5 eV": 11}, "colour_CIELAB": {"L*": 75, "a*": 1, "b*": 0, "C*": 1}, "sunlight_absorbed_by_an_opaque_piece_percent": 47, "daylight_through_a_10_nm_film_percent": 27, "width_of_hyperbolic_range_eV": 0.0, "absorption_of_a_small_sphere_in_water_um2_per_um3": {"400 to 700 nm": 15, "700 to 1350 nm": 6.9}, "mean_interband_ε2_from_800_to_2500_nm": 24}, "structure": {"cell": {"a": 6.21, "b": 8.56, "c": 3.136}, "sites": [["Sc", "4e", 0.25, 0.25, 0], ["In", "2c", 0.5, 0, 0.5], ["Al", "2d", 0, 0, 0.5]], "relaxed_in": "r²SCAN", "starting_structure": "a calculated one from the Alexandria database"}, "ground_state": {"method": "r²SCAN", "program": "dft", "energy_above_hull_meV_per_atom": 22, "magnetic_order": "antiferromagnetic", "kind_of_order_is_decided_in_this_method": false}, "notes_on_the_results": {"notes": ["The free electrons' plasma energy is 3.83 eV (3.9 along a, 3.7 along b and 3.8 along c). The mean ε₁ first rises through zero at 1.31 eV, but with an ε₂ of 17 that is too damped to count as a plasmon. The lowest zero that is sharp, or has little loss, is the plasmon at 13.57 eV.", "Up to 8 eV, the mean ε₂ of the transitions between bands has a local peak of 11 at 5.0 eV. It is already over 1 at 0.3 eV, the lowest energy that is looked at, so no onset is given. A clear window, in which it stays under 1 just above the plasmon, is looked for only where the plasmon lies under 5 eV.", "At 633 nm, depending on the polarisation, it reflects 50% along a, 51% along b and 48% along c, a contrast of 4 points by the unrounded values.", "Between 0.5 and 5 eV, a small sphere of it in water absorbs with its most prominent peak at 3.85 eV, where its cross-section for each volume is 43 μm² per μm³ and ε is −0.08 + 6.5i for the polarisation that absorbs most. The sphere's plasmon needs ε₁ near −3.5 and a small ε₂.", "From 4.55 eV to 5.71 eV, ε₁ is negative for one polarisation and positive for another, and that is the widest of several such stretches. But to count as hyperbolic it has to be larger in size than ε₂ in both, and no such range is 0.05 eV wide. Within that stretch it comes nearest at 5.24 eV, where ε is −5.6 + 11i along a, 2.6 + 9.4i along b and −5.1 + 11i along c.", "The remaining notes are on the crystal's structure and ground state.", "Another structure of this formula, one from Alexandria in space group P4/mmm, lies 13 meV per atom below the crystal.", "The magnetic order is undecided, since the lowest states are too close to rank with confidence."]}, "run_times": {"this_property": ["r²SCAN single point with independent-particle optics (8 atoms, 1,248 k-points, 312-point k-mesh for the optics, 108 bands, k·p interpolation between the k-points, spin-polarised): 75 s on 16 vCPUs (Intel Xeon)."]}}